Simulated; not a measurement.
{"formula": "K2ThO3", "space_group": "C2/m", "property": "effective masses", "method": {"name": "r²SCAN without spin–orbit coupling or phonons, as the bare bands' conductivity masses, averaged over each edge's carriers at 300 K", "program": "The DFT code and BoltzTraP2 26.3.1"}, "notes": ["A carrier's mass is the harmonic mean over directions.", "The distance to the next band is the least at one k-point, among the states within 0.1 eV of the edge.", "In reality an actinide's 5f bands are much changed by spin–orbit coupling and by correlation, which are left out, so the figures for any edge that is made of them are only a rough guide.", "Coordinates of k are in the reciprocal axes of the conventional cell.", "The remaining notes are on the crystal's structure and ground state.", "The gap in r²SCAN is typically 20 to 30% too narrow, by our tests.", "With spin–orbit coupling a gap in r²SCAN is usually too narrow, so it needn't be nearer the real one than the gap without."], "caution": "Some of these results are doubtful; see the notes after them.", "values": {"electron_mass_mₑ": 0.52, "electron_masses_by_direction_mₑ": {"along b": 0.54, "across that direction": 0.51}, "electron_density_of_states_mass_mₑ": 0.51, "effective_density_of_conduction_states_at_300_K_per_cm3": 9.2e+18, "conduction_bottom_at": "Γ", "distance_to_the_next_conduction_band_eV": 1.08, "hole_mass_mₑ": 7.2, "hole_masses_by_direction_mₑ": {"at 9° from the normal to the bc plane": 5.3, "along b": 5.4, "at 9° from c": 22}, "hole_density_of_states_mass_mₑ": 11, "effective_density_of_valence_states_at_300_K_per_cm3": 9.3e+20, "valence_top_at": "Γ", "distance_to_the_next_valence_band_eV": 0.03}, "structure": {"cell": {"a": 6.428, "b": 11.089, "c": 6.632, "beta": 109.3}, "sites": [["K", "2a", 0, 0, 0], ["K", "2d", 0, 0.5, 0.5], ["K", "4g", 0, 0.3436, 0], ["Th", "4h", 0, 0.1673, 0.5], ["O", "4i", 0.1851, 0, 0.6974], ["O", "8j", 0.2403, 0.1918, 0.3024]], "relaxed_in": "r²SCAN", "starting_structure": "a calculated one from the Alexandria database"}, "ground_state": {"method": "r²SCAN", "program": "dft", "energy_above_hull_meV_per_atom": 0, "magnetic_order": "none"}, "notes_on_the_results": {"notes": ["With spin–orbit coupling the valence top is at a point near k = (0, 0, 0.42), so the holes' masses may differ from these."], "on_the_method": {"known_error": "We have no test on bands as narrow as its holes', whose masses depend strongly on the functional, and whose real carriers often hop as small polarons."}}, "run_times": {"this_property": ["r²SCAN single point with band energies, 5 runs (12 atoms, 36 k-points): from 7 s to 10 s (both of those: bands at 320 k-points) on 16 vCPUs, summing to 46 s.", "BoltzTraP2, band interpolation and Boltzmann transport (12 atoms, 7 bands, 508 irreducible k-points): 8 s on 4 vCPUs (AMD EPYC).", "Together these used 13 vCPU-minutes."]}}